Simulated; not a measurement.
{"formula": "Y5Re2O12", "space_group": "C2/m", "property": "electric field gradients and quadrupole couplings", "method": {"name": "r²SCAN", "program": "dft", "known_error": "In our tests on 74 crystals, none a known magnet or with a U, 83 quadrupole couplings lay typically 10% from the measured ones, but small ones can be far off, and in four salts with nearly degenerate d orbitals Fe's Mössbauer splittings were mostly 1.6 to 3 times too large."}, "notes": ["The gradients are for atoms at rest. Vzz is the tensor's principal value of largest size. A coupling is the size of eQVzz/h, for the isotope's tabulated quadrupole moment Q (Stone, IAEA, INDC(NDS)-0833, 2021). A site's number counts its element's sites in the structure's order. The gradients are calculated with harder PAW data than usual, which can change the gradients at elements other than Re by about a tenth.", "Spin–orbit coupling is left out, which can move the gradients at and beside Re. In our tests it moved some heavy elements' by next to nothing, and Bi's in Bi₂Se₃ by over half.", "The gradients are those of the magnetic state, whose order, uneven filling of the orbitals or slight distortion can give a site a gradient or an asymmetry that the structure's symmetry forbids. Where it makes a site's atoms differ, the largest is given. An NQR line leaves out the hyperfine field of that order, which would split it.", "The remaining notes are on the crystal's structure and ground state.", "r²SCAN can choose the wrong magnetic order, or give one to a crystal that really has none."], "caution": "Some of these results are doubtful; see the notes after them.", "structure": {"cell": {"a": 12.398, "b": 5.617, "c": 7.503, "beta": 107.91}, "sites": [["Y", "2a", 0, 0, 0], ["Y", "4i", 0.304, 0, 0.1416], ["Y", "4i", 0.3144, 0, 0.6745], ["Re", "4h", 0, 0.2129, 0.5], ["O", "4i", 0.0007, 0, 0.2943], ["O", "4i", 0.4989, 0, 0.324], ["O", "8j", 0.1541, 0.2518, 0.0742], ["O", "8j", 0.164, 0.2521, 0.5831]], "relaxed_in": "r²SCAN", "starting_structure": "a calculated one from the Materials Project"}, "values": {"sites": {"Y1": {"Vzz_1e21_V_per_m2": 8.82, "asymmetry": 0.71}, "Y2": {"Vzz_1e21_V_per_m2": -2.6, "asymmetry": 0.36}, "Y3": {"Vzz_1e21_V_per_m2": -3.58, "asymmetry": 0.82}, "Re": {"Vzz_1e21_V_per_m2": 23.0, "asymmetry": 0.56, "Vzz_axis": "along c", "isotope": "187Re", "quadrupole_coupling_size_MHz": 1081, "highest_NQR_line_MHz": 308}, "O1": {"Vzz_1e21_V_per_m2": -6.63, "asymmetry": 0.35, "isotope": "17O", "quadrupole_coupling_size_MHz": 4.1, "highest_NQR_line_MHz": 1.2}, "O2": {"Vzz_1e21_V_per_m2": 5.32, "asymmetry": 0.59, "isotope": "17O", "quadrupole_coupling_size_MHz": 3.29, "highest_NQR_line_MHz": 0.932}, "O3": {"Vzz_1e21_V_per_m2": -1.55, "asymmetry": 0.32, "isotope": "17O", "quadrupole_coupling_size_MHz": 0.958, "highest_NQR_line_MHz": 0.282}, "O4": {"Vzz_1e21_V_per_m2": -3.94, "asymmetry": 0.69, "isotope": "17O", "quadrupole_coupling_size_MHz": 2.44, "highest_NQR_line_MHz": 0.679}}}, "ground_state": {"method": "r²SCAN", "program": "dft", "energy_above_hull_meV_per_atom": 0, "magnetic_order": "ferromagnetic", "kind_of_order_is_decided_in_this_method": false}, "notes_on_the_results": {"notes": ["By Löwdin's projections, Re's d orbitals hold 4.97 electrons, and dxy + dx²−y² − (dxz + dyz)/2 − dz² is +0.17, with z along the axis of Vzz. These counts move charge from anions to cations, so they compare only between sites with like neighbours, and to about 0.03 electron. A positive imbalance makes Vzz more positive, but uneven p orbitals, which aren't counted, often outweigh it.", "Where the asymmetry is near 1, Vzz's sign and axis say little.", "The remaining notes are on the crystal's structure and ground state.", "The magnetic order is undecided, since the lowest states are too close to rank with confidence.", "In r²SCAN, a gap as narrow as this crystal's is often half the real one, or less."]}, "run_times": {"this_property": ["r²SCAN single point with electric field gradients (19 atoms, 405 k-points, spin-polarised, 800 eV cutoff): 3.2 min on 16 vCPUs (Intel Xeon).", "r²SCAN single point (19 atoms, 405 k-points, spin-polarised): 51 s on 16 vCPUs (AMD EPYC).", "Together these used 64 vCPU-minutes."]}}